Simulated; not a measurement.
{"formula": "La2ZnSe4", "space_group": "Fd-3m", "property": "relaxed structure and formation energy", "method": {"name": "r²SCAN+rVV10", "program": "dft", "known_error": "On compounds with a large volume per atom in our tests, it missed measured formation enthalpies by 0.06 eV per atom and volumes by 1.7% on average. Its competing phases and elements may have used one too. Put on one zero, their energies agreed within 0.13 meV per atom in nine of ten, but about one magnetic run in fifty ended in another state."}, "notes": ["A learned potential took the relaxation's first steps, and DFT finished it. No distortion of lower symmetry was looked for, except any that an order of spins or orbitals brings, so the crystal may be unstable against one.", "The hull is built from a list of measured and predicted phases of these elements, in the same method. Most of those were relaxed by a learned potential and then loosely by DFT, which in a few left the potential's cell as it was.", "The formation energy is relative to double hcp La, hcp Zn and trigonal Se.", "Our list of phases has no other structure of this formula, so none was compared."], "caution": "Some of these results are doubtful; see the notes after them.", "structure": {"origin_choice": 2, "cell": {"a": 11.884}, "sites": [["La", "16c", 0, 0, 0], ["Zn", "8b", 0.375, 0.375, 0.375], ["Se", "32e", 0.2525, 0.2525, 0.2525]], "relaxed_in": "r²SCAN+rVV10", "before_relaxation": {"source": "a guess, made by putting other elements into a known structure and scaling its cell", "space_group": "Fd-3m", "origin_choice": 2, "cell": {"a": 11.999}, "sites": [["La", "16c", 0, 0, 0], ["Zn", "8b", 0.375, 0.375, 0.375], ["Se", "32e", 0.2482, 0.2482, 0.2482]]}}, "values": {"formation_energy_eV_per_atom": -1.728, "energy_above_hull_meV_per_atom": 192, "cohesive_energy_eV_per_atom": 4.72, "band_gap_eV": 0.64, "gap_is_direct": true, "least_direct_gap_eV": 0.64, "density_g_per_cm3": 5.22, "volume_Å3_per_atom": 29.97, "magnetic_order": "none", "dimensions_of_bonding": 3, "is_polar": false, "nearest_neighbours_Å": {"Zn–Se": 2.52, "La–Se": 3.0}, "neighbours": {"La": "6 Se at 3.00 Å [LaSe₆ octahedron]", "Zn": "4 Se at 2.52 Å [ZnSe₄ tetrahedron]", "Se": "1 Zn at 2.52 Å and 3 La at 3.00 Å"}, "lowest_mixture_of_other_formulas": [{"formula": "La2Se3", "space_group": "Pnma", "share_of_atoms": 0.714, "formation_energy_eV_per_atom": -2.356, "structure_is_by_analogy": true}, {"formula": "ZnSe", "space_group": "F-43m", "share_of_atoms": 0.286, "formation_energy_eV_per_atom": -0.828, "structure_is_from": "the Materials Project"}], "energy_above_that_mixture_meV_per_atom": 192}, "measured": ["Measured on ZnLa2Se4 (phase not stated): band gap 1.86 eV.", "Measured on ZnLa2Se4 (phase not stated): density 5.68 g/cm³ (calculated from X-ray cell).", "Measured on ZnLa2Se4 (phase not stated): density 5.68 g/cm³ (calculated (crystallographic) density)."], "notes_on_the_results": {"notes": ["With a gap as narrow as this crystal's, r²SCAN+rVV10 can put the wrong valley lowest, as it does in Ge.", "Through its 6 Se, La shares edges with 6 La, and corners with 6 Zn. Through its 4 Se, Zn shares corners with 12 La.", "The relaxed crystal is itself among the listed phases, one built by analogy.", "No moments survive from a start with parallel spins.", "The band gap is direct, at Γ.", "At its size, the gap in r²SCAN+rVV10 is typically 20 to 40% too narrow, by our tests, and can be under half the real one."]}, "run_times": {"relaxation_and_ground_state": ["The learned potential PET-MAD, first guess at the structure, which DFT may not use (14 atoms): 19 s on 4 vCPUs (Intel Xeon).", "r²SCAN+rVV10 single point, 3 runs (14 atoms): from 14 s (5×5×5 k-mesh) to 18 s (128 k-points) on 4 vCPUs (AMD EPYC), summing to 47 s.", "r²SCAN+rVV10 relaxation (14 atoms, 4×4×4 k-mesh, 4 steps): 10 s on 16 vCPUs (AMD EPYC).", "r²SCAN+rVV10 single point with band energies (14 atoms, 4×4×4 k-mesh, bands at 32 k-points): 11 s on 16 vCPUs (AMD EPYC).", "r²SCAN+rVV10 single point with band energies (14 atoms, 4×4×4 k-mesh, bands at 2 k-points): 24 s on 4 vCPUs (AMD EPYC).", "Together these used 12 vCPU-minutes."]}}